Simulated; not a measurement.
{"formula": "Sr2Cu2TeSeF2", "space_group": "P4mm", "property": "band gap under pressure", "method": {"name": "r²SCAN, from cells of slightly less and more volume with the shape and atoms relaxed, at 0 K", "program": "dft", "known_error": "In our tests of r²SCAN on nine mostly stiff crystals without moments, the gap's dE/d ln V was on average 1.0 eV from the measured one and its dE/dP 7 meV per GPa, though a soft crystal's error per GPa can be many times that."}, "notes": ["The slopes leave out spin–orbit coupling, which can change them.", "The remaining notes are on the crystal's structure and ground state.", "r²SCAN puts Cu's and Ag's filled d levels too high, so such a compound's gap is typically 0.6 to 1.1 eV too narrow, and can close.", "With spin–orbit coupling a gap in r²SCAN is usually too narrow, so it needn't be nearer the real one than the gap without."], "caution": "Some of these results are doubtful; see the notes after them.", "values": {"gap_slope_with_pressure_meV_per_GPa": 73.2, "gap_slope_with_log_volume_eV": -4.45, "least_direct_gap_slope_with_log_volume_eV": -4.45, "hydrostatic_bulk_modulus_GPa": 60.8}, "structure": {"cell": {"a": 4.143, "c": 9.048}, "sites": [["Sr", "1a", 0, 0, 0], ["Sr", "1b", 0.5, 0.5, 0.3057], ["Cu", "2c", 0.5, 0, 0.6789], ["Te", "1a", 0, 0, 0.4965], ["Se", "1b", 0.5, 0.5, 0.8386], ["F", "2c", 0.5, 0, 0.1547]], "relaxed_in": "r²SCAN", "starting_structure": "a calculated one from the Open Quantum Materials Database"}, "ground_state": {"method": "r²SCAN", "program": "dft", "energy_above_hull_meV_per_atom": 31, "band_gap_eV": 1.68, "band_gap_with_spin_orbit_eV": 1.57, "magnetic_order": "none"}, "notes_on_the_results": {"notes": ["With 2% less and more volume (steps of 0.02 in ln V), and the shape and atoms relaxed, the pressure changes by +1.27 and −1.16 GPa, which is a bulk modulus of 60.8 GPa. Each 1% of volume changes a by 0.26% and c by 0.48%.", "The r²SCAN gap changes by +89 meV when squeezed and by −89 meV when stretched, so dE/d ln V is −4.45 eV and dE/dP is 73.2 meV per GPa.", "The gap stays direct, so the least direct gap has nearly the same slope.", "Its elastic constants didn't settle whether the structure is mechanically stable, and these results are for it with its symmetry kept."]}, "run_times": {"this_property": ["r²SCAN relaxation in a fixed cell, 5 runs (8 atoms, 256 k-points): from 22 s (2 steps) to 33 s (3 steps) on 4 vCPUs (Intel Xeon), summing to 2.3 min.", "r²SCAN single point with band energies, 3 runs (8 atoms, 64 k-points, bands at 24 k-points): 11 s each on 4 vCPUs (Intel Xeon), summing to 33 s.", "Together these used 11 vCPU-minutes."]}}